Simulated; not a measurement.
{"formula": "NbPdAu", "space_group": "Pnma", "property": "Mössbauer parameters", "of": {"nucleus": "197Au"}, "method": {"name": "r²SCAN", "program": "dft", "known_error": "Those of linear gold(I) were 11 to 38% too small, and those of square-planar gold(III) up to 1.9 mm/s off, most of all where the measured one is near zero."}, "notes": ["Spin–orbit coupling is left out, which can move the gradients at and beside Au. In our tests it moved some heavy elements' by next to nothing, and Bi's in Bi₂Se₃ by over half.", "The line was fitted to shifts from −1.47 to +2.45 mm/s, so one outside that range may be further off."], "values": {"sites": {"Au": {"isomer_shift_mm_per_s": null, "quadrupole_splitting_mm_per_s": -0.35, "Vzz_1e21_V_per_m2": -3.04, "asymmetry": 0.76, "Vzz_axis": "at 61° to its shortest bond (to Pd)"}}}, "structure": {"cell": {"a": 5.706, "b": 4.048, "c": 8.484}, "sites": [["Nb", "4c", 0.1221, 0.25, 0.2459], ["Pd", "4c", 0.1248, 0.25, 0.9149], ["Au", "4c", 0.1282, 0.25, 0.5835]], "relaxed_in": "r²SCAN", "starting_structure": "a calculated one from the Alexandria database"}, "ground_state": {"method": "r²SCAN", "program": "dft", "energy_above_hull_meV_per_atom": 0, "magnetic_order": "none"}, "notes_on_the_results": {"notes": ["The parameters are for atoms at rest. Velocities are for the γ ray of 77.3 keV. The splitting has the sign of eQVzz, for the ground level's tabulated quadrupole moment Q of +547 mb (Stone, IAEA, INDC(NDS)-0833, 2021).", "At Au the isomer shift comes out as +3.64 mm/s.", "At Au, a coarser mesh of k-points changes the quadrupole splitting by 0.02 mm/s.", "By Löwdin's projections in the DFT code, Au's d orbitals hold 9.54 electrons, and dxy + dx²−y² − (dxz + dyz)/2 − dz² is −0.04, with z along the axis of Vzz. These counts move charge from anions to cations, so they compare only between sites with like neighbours, and to about 0.03 electron. A positive imbalance makes Vzz more positive, but uneven p orbitals, which aren't counted, often outweigh it.", "The isomer shift is against a source in Pt, from the density at the nucleus by a straight line that is fitted to the measured shifts of 12 sites. It misses those by nearly a fifth of their range, so the shift isn't given as a value."]}, "run_times": {"this_property": ["r²SCAN single point with electric field gradients (12 atoms, 972 k-points): 76 s on 4 vCPUs (Intel Xeon).", "r²SCAN single point with electric field gradients on a coarser k-mesh as a check (12 atoms, 432 k-points): 20 s on 4 vCPUs (Intel Xeon).", "r²SCAN single point (12 atoms, 432 k-points): 1.9 min on 4 vCPUs (Intel Xeon).", "Together these used 14 vCPU-minutes."]}}